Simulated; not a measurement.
{"formula": "Mn5SiB2", "space_group": "I4/mcm", "property": "phonon-limited electrical resistivity", "method": {"name": "An attempt at harmonic phonons and their coupling to each spin's electrons by linear response in PBEsol, without spin–orbit coupling, and then at the Boltzmann equation with the spins held as they came out, whose result our own script scales to the converged plasma energies", "program": "dft"}, "notes": ["Magnons and disorder of the spins are left out. They add to the resistivity and mix the two spins' currents, the more so the nearer the ordering temperature is, which isn't calculated here.", "These numbers are for spins that are held in order, which can itself make directions differ. If the real crystal orders only below 300 K, or not at all, then at 300 K its current isn't polarised, and any disordered moments may scatter more than the phonons do.", "It's in PBEsol since we don't run r²SCAN's linear response on magnets.", "The remaining notes are on the crystal's structure and ground state.", "r²SCAN can give a metal moments that are too large, or that the real one lacks, and can choose the wrong order."], "caution": "Some of these results are doubtful; see the notes after them.", "structure": {"cell": {"a": 5.585, "c": 10.398}, "sites": [["Mn", "4c", 0, 0, 0], ["Mn", "16l", 0.1698, 0.6698, 0.1363], ["Si", "4a", 0, 0, 0.25], ["B", "8h", 0.3816, 0.8816, 0]], "relaxed_in": "r²SCAN", "starting_structure": "a calculated one from the Materials Project"}, "values": {"resistivity_300K_microohm_cm": null}, "measured": ["The measured Curie temperature is 406 K, the lowest of four reported values, up to 470 K (quoted by Adeniji et al., Chemistry of Materials, 2025)."], "ground_state": {"method": "r²SCAN", "program": "dft", "energy_above_hull_meV_per_atom": 28, "magnetic_order": "ferromagnetic"}, "notes_on_the_results": {"notes": ["No value is given. PBEsol loses or turns 45% of its moments, so the response would be of another state than the ground state's. Either state may be the real one.", "The run's numbers follow all the same. They may be far off.", "The DFT code relaxed the crystal again in PBEsol, starting from the ground state's magnetic order, where its volume is 6.3% smaller. The moments within its atoms' spheres are 38% below the ground state's, and its net moment is 6.51 μB per formula unit, against the ground state's 9.68. Linear response gave its harmonic phonons and their coupling to each spin's electrons, on a mesh that stands for a supercell 15 Å wide.", "With the spins held as they came out, the Boltzmann equation gives a perfect crystal 68.8 μΩ cm from phonons at 300 K, as the inverse of its mean conductivity. It is 77.3 in the plane of a and b, and 56.4 along c. The mean free path, weighted by the current, is 2.25 nm. That is so short that a real crystal's resistivity would begin to saturate.", "Carriers, in PBEsol: those of the majority spin have a plasma energy of 1.44 eV and 0.54 states per eV per atom, with λ = 0.65 and λ_tr = 0.71. Those of the minority have a plasma energy of 2.62 eV and 0.36 states per eV per atom, with λ = 0.56 and λ_tr = 0.55. λ_tr counts each collision by how much it turns the current.", "By Ziman's formula, each spin's conductivity goes as its plasma energy squared over λ_tr. If only phonons scatter, and no collision flips a spin, the current's spin polarisation is then −63% in the mean over directions, and runs from −74% to −56% with the direction.", "By Drude's formula, the resistivity is scaled from the plasma energies on the Fermi surface's mesh to the converged ones. On half as many points along each axis of that mesh, it differs by up to 3%. For any spin that carries much of the current, the full mesh's density of states is within 3% of the converged one. The phonons' own mesh wasn't refined. At q = (0.5, 0, 0.5) in the reciprocal axes of the cell that is given, where a distortion would double the primitive cell, the phonons are merely interpolated, so an instability there could be missed."], "on_the_method": {"known_error": "It leaves out magnons and disorder of the spins, and in our tests it gave 0.24 to 0.79 times the measured resistivities of seven magnets that are ordered at 300 K, and Fe's current a polarisation of 21%, against 77% measured in a film (arXiv:2412.20531). Those runs had passed the checks that this one failed."}}, "run_times": {"this_property": ["PBEsol single point, 2 runs (16 atoms, spin-polarised): 9 s (75 k-points) and 24 s (600 k-points) on 4 vCPUs (AMD EPYC).", "PBEsol relaxation (16 atoms, 245 k-points, spin-polarised, 8 steps): 13 s on 16 vCPUs (AMD EPYC).", "PBEsol DFPT electron–phonon coupling with its ground state and Boltzmann resistivity (16 atoms, 128 k-points, 16-point q-mesh, 3,456-point fine k- and q-mesh, spin-polarised): 87 min on 60 vCPUs (Intel Xeon).", "Together these used 87 vCPU-hours."]}}